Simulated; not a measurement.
{"property": "capture of carriers at a defect's level", "host": "germanium", "formula": "Ge", "space_group": "Fd-3m", "defect": "Mn on a site of Ge", "symbol": "Mn_Ge", "level": "(0/-1)", "series": ["Capture at the levels of Mn_Ge in germanium", "Capture at the (0/-1) level of Mn_Ge in germanium, alone and with a neighbouring defect", "Capture at the (0/-1) level of defects on a site of Ge in germanium", "Capture at the (0/-1) level of Mn on a group-IV site, in several hosts"], "method": "Every value is calculated by DFT, and not measured, in our plane-wave PAW DFT code. Each is under its method's name: the screened hybrid HSE06; DD-r²SCAN, which is r²SCAN with a share of 1/ε∞ = 0.065 of unscreened exact exchange; the middle-range hybrid HISS; or plain r²SCAN, whose gap is too narrow. The cell has 216 sites, on the measured lattice (at 298 K, doi:10.1107/S0021889875010965), with a shifted 2×2×2 k-mesh and smooth cutoffs centred on 360 eV (HSE06 and HISS) and 480 eV (DD-r²SCAN and r²SCAN). The defect's runs and the band edges take large frozen cores for Ge. Each charge's start came from a search of many sites, shapes and spins in r²SCAN and HSE06. HSE06 relaxed those starts. To find two states that a downhill path joins, one charge's structure is then given the other charge and relaxed. Each method relaxed both states at those spins, and followed each along the line through the minima, with closed shells kept unpolarised. Lower electronic states were searched for at both minima's structures, and not at the other points. The points take a looser SCF tolerance than the default, which moved a test's energy by under 0.2 meV. Where the carrier leaves its orbital on the defect, the difference of the two curves is extended as a straight line. Levels have Kumagai and Oba's correction (Phys. Rev. B 89, 195205), and count from that method's own band edges. Cross-sections follow Alkauskas, Yan and Van de Walle (Phys. Rev. B 90, 075202), on each method's anharmonic curves. All take HSE06's electron–phonon coupling with the bands within 26 meV of the edge, uncorrected for the cell's charge, and a point charge's Sommerfeld factor at HSE06's harmonic mean mass. That analysis is by our own code. There is no spin–orbit coupling, dispersion term, vibrational entropy or narrowing of the gap by vibrations.", "lab_check": {"result": "This kind missed most of the marks that were set before it was compared with measurements. Only its levels passed. The figures are HSE06's, mostly for Si, Ge and GaN, and no gate oxide or silicon nitride was checked.", "levels": "Passed in HSE06 and DD-r²SCAN, and missed in the other two. 55 of 57 were found, and missed by 0.13 eV on average (10% of the gap), and by up to 0.67. DD-r²SCAN's missed by 0.13, HISS's by 0.18 and r²SCAN's by 0.28. Differences within a host missed by 0.14 eV, which is 90% of their mean size, though those over 0.2 eV had the right sign in 93% of pairs. The only three in oxides (Ga₂O₃ and ZnO) were all about 0.4 eV too shallow (34 to 71% of their depth). HSE06's gaps of GaN and AlN are 8% too narrow, and the other hybrids' 5 to 16% too wide. Oxides' gaps may be further off.", "relaxation_energies": "Missed. 20 were too large by 0.17 eV on average (53% of the measured mean), as an offset and not a factor, and the other hybrids' were larger still. In GaN about 0.07 eV of that comes from how the measured ones are defined. Changes within a host were good to 28%, and those over 0.1 eV had the right sign in 96% of pairs. Ten phonon energies were 37% too low, largely as they leave out the ions beyond the cell.", "light": "Missed. All 16 energies were too low, by 0.45 eV on average (17%; DD-r²SCAN's missed by 12% and HISS's by 11%) and by up to 1.3 in ZnO, though changes over 0.2 eV within a host all had the right sign. Ten widths in GaN were within 11% on average, but their order was unreliable.", "cross_sections": "Missed badly. 30 of 44 got a value. The 16 that release under three times their relaxation energy were off by a median factor of 10, and by up to 10⁵. The other 14 were off by a median factor of about 6,000, and by up to 10¹⁰ or more, nearly all too low, as were all 7 at attractive centres.", "barriers": "Missed. The cross-sections' own had a value for only 11, which missed by 0.02 eV on average, or as much as their size. Of the 16 classical barriers on the curves, 8 were under 0.1 eV, and the rest were 0.12 to 2.3 eV. So a high barrier or a small cross-section here doesn't show that the real capture is slow."}, "known_error": "A random sample, of 69 levels of 25 defects, was repeated in HSE06 in a cell about twice as large, at one k-point. In gaps over 2 eV the levels moved by 0.3% of the gap on average, the relaxation energies by 1.5% of their mean and the barriers by 5% of theirs. In narrower gaps those were 1.3%, 7% and 27%, the last mostly in a few cases. Cross-sections typically moved under twofold, but at worst by over 10⁵ (in Ge). By the later, fuller set of those repeats, about one in nine distances between the minima, and one in seven Huang–Rhys factors, moved by 10% or more. Searching 26 crossings in all coordinates changed their barriers by about 20% of their mean, and lowered 5 by over 0.1 eV. In a small cell, VASP's HSE06 repeated 172 sums of the two relaxation energies to 0.3% of their mean in the wider gaps, and to 0.5% in the narrower. In one more it ended in another electronic state, and was 55% higher. A barrier that rests on an extended curve is rough. Searching 47 defects again, with three times the random moves, found a state that was over 0.1 eV lower at 5 of their 154 stable charges (3%), all in oxides.", "definitions": "Q is the mass-weighted distance along the straight line from the higher charge's minimum (x = 0) to the lower's (x = 1). A charge's relaxation energy is its energy at the other's structure above its own minimum. Its phonon energy is from the cell's curvature along Q about that minimum, and its Huang–Rhys factor counts the phonons in its relaxation. A barrier on the curves is the least classical energy at which the two states meet, with the carrier at its band's edge. Tunnelling or a crossing off the line can make a real activation energy far lower, and a repulsive centre's field adds to it. Marcus's is (released − λ)²/4λ, for the mean relaxation energy λ, where the two are within twofold. A capture is inverted if it releases more than the final charge's relaxation energy. Light's energies are vertical ones, between the level and that band's edge. They're given where they lie in the gap and both charges keep the carrier on the defect, and don't show that it glows. A width is at half height, for a Gaussian. It takes one vibration along the line for all those in the cell, and so is narrower than they would give wherever soft and stiff ones both take part. A cross-section is for direct capture by many phonons alone, into one final structure, and is the coefficient over √(3kT/m), with the density-of-states mass. It leaves out capture through excited or hydrogen-like states, other vibrations, Auger capture and light, so a real one can be far larger. The carrier is taken to be in its band, though many oxides trap holes by themselves. A host's atom between the sites, with an empty site beside it, has sometimes just swung aside by about 1 Å, with its bonds whole. A small v is a vacancy.", "notes_with_values_in_HSE06_unless_they_name_another_method": ["Some of these results are doubtful; see the notes after them."], "band_gap_eV": {"HSE06": 0.79, "DD-r²SCAN": 0.7, "HISS": 1.06, "r²SCAN": 0.45}, "level_above_valence_band_eV": {"HSE06": 0.19, "DD-r²SCAN": 0.22, "HISS": 0.23, "r²SCAN": 0.18}, "distance_between_the_minima_u½Å": {"HSE06": 2.07, "DD-r²SCAN": 1.91, "HISS": 1.84, "r²SCAN": 1.7}, "longest_move_of_an_atom_Å": {"HSE06": 0.07, "DD-r²SCAN": 0.07, "HISS": 0.08, "r²SCAN": 0.06}, "states": [{"charge": 0, "net_spin_μB": 3, "structure_in_HSE06": "One Mn lies on a 4-fold site of Ge, with 4 Ge at 2.48 Å.", "relaxation_energy_eV": {"HSE06": 0.03, "DD-r²SCAN": 0.03, "HISS": 0.05, "r²SCAN": 0.03}, "phonon_energy_meV": {"HSE06": 7, "DD-r²SCAN": 8, "HISS": 9, "r²SCAN": 9}, "Huang_Rhys_factor": {"HSE06": 4.7, "DD-r²SCAN": 4.1, "HISS": 5.2, "r²SCAN": 3.2}}, {"charge": -1, "net_spin_μB": 4, "structure_in_HSE06": "One Mn lies on a 4-fold site of Ge, with 4 Ge at 2.47 Å.", "relaxation_energy_eV": {"HSE06": 0.05, "DD-r²SCAN": 0.04, "HISS": 0.07, "r²SCAN": 0.03}, "phonon_energy_meV": {"HSE06": 10, "DD-r²SCAN": 10, "HISS": 13, "r²SCAN": 10}, "Huang_Rhys_factor": {"HSE06": 5.0, "DD-r²SCAN": 4.3, "HISS": 5.2, "r²SCAN": 3.1}}], "electron_capture": {"reaction": "Mn_Ge(0) + e⁻ → Mn_Ge(-1)", "centre": "neutral", "energy_released_eV": {"HSE06": 0.6, "DD-r²SCAN": 0.49, "HISS": 0.83, "r²SCAN": 0.27}, "barrier_rests_on_an_extended_curve_in": "HSE06, DD-r²SCAN, HISS and r²SCAN", "barrier_on_the_curves_eV": {"HSE06": 1.28, "DD-r²SCAN": 0.92, "HISS": 1.96, "r²SCAN": 0.37}, "Marcus's_barrier_eV": {"HSE06": 1.84, "DD-r²SCAN": 1.29, "HISS": "over 2.5", "r²SCAN": 0.46}, "emitted_light_eV": {"HSE06": 0.55, "DD-r²SCAN": 0.44, "HISS": 0.77, "r²SCAN": 0.23}, "its_width_at_0_K_eV": {"HSE06": 0.06, "DD-r²SCAN": 0.05, "HISS": 0.08}, "absorbed_light_that_frees_the_carrier_eV": {"HSE06": 0.64, "DD-r²SCAN": 0.52, "HISS": 0.88, "r²SCAN": 0.3}, "doubts_on_the_cross_section": "In HSE06 the capture releases over three times its relaxation energy, where one vibration gives far too little, and other routes usually take over. The coupling along the line is very weak, as it is where symmetry forbids it, so other vibrations, or a band just past the edge, may carry the capture. The coupling is that of one of several orbitals of nearly the same energy, so the carrier's own may differ.", "direct_multiphonon_cross_section_at_300_K_cm²": {"HSE06": "under 1e-24", "DD-r²SCAN": "under 1e-24", "HISS": "under 1e-24", "r²SCAN": 3.4e-23}, "in_HSE06": {"coupling_eV_per_u½Å": 0.0001, "coupling_taken_at": "Mn_Ge(-1)", "Sommerfeld_factor_at_300_K": 1.0}}, "hole_capture": {"reaction": "Mn_Ge(-1) + h⁺ → Mn_Ge(0)", "centre": "attractive", "energy_released_eV": {"HSE06": 0.19, "DD-r²SCAN": 0.22, "HISS": 0.23, "r²SCAN": 0.18}, "barrier_rests_on_an_extended_curve_in": "HSE06, DD-r²SCAN, HISS and r²SCAN", "barrier_on_the_curves_eV": {"HSE06": 0.24, "DD-r²SCAN": 0.36, "HISS": 0.23, "r²SCAN": "0.2 to 0.4, by where the extension begins"}, "Marcus's_barrier_eV": {"HSE06": 0.12, "DD-r²SCAN": 0.21, "HISS": 0.12, "r²SCAN": 0.19}, "emitted_light_eV": {"HSE06": 0.15, "DD-r²SCAN": 0.19, "HISS": 0.18, "r²SCAN": 0.15}, "its_width_at_0_K_eV": {"HSE06": 0.04, "DD-r²SCAN": 0.04, "HISS": 0.05, "r²SCAN": 0.04}, "absorbed_light_that_frees_the_carrier_eV": {"HSE06": 0.24, "DD-r²SCAN": 0.26, "HISS": 0.3, "r²SCAN": 0.21}, "no_cross_section": "No usable electron–phonon coupling was obtained."}, "agreement_between_methods": {"the_level_lies": {"in the gap's lower half": "HSE06, DD-r²SCAN, HISS and r²SCAN"}, "the_lower_barrier_on_the_curves_is": {"the hole's": "HSE06, DD-r²SCAN and HISS"}, "the_electron's_capture_is": {"inverted": "HSE06, DD-r²SCAN, HISS and r²SCAN"}, "the_hole's_capture_is": {"inverted": "HSE06, DD-r²SCAN, HISS and r²SCAN"}, "range_of_λ_among_the_hybrids_as_percent_of_its_mean": 43}, "atoms_in_HSE06": {"orbital_that_takes_the_carrier": "By Löwdin's projections at x = 0.5 and one k-point, which can make like atoms differ, it has 14% on Ge2 (mostly p) and 14% on Ge3 (mostly p), and 24% on the half of the atoms that is furthest from the defect.", "bonds_and_near_distances_that_change_most_Å_from_0_to_-1": ["Ge6–Ge4 2.440 → 2.418", "Ge1–Ge5 2.440 → 2.418", "Ge8–Ge3 2.440 → 2.418", "Ge7–Ge2 2.440 → 2.418", "Ge5–Ge9 2.449 → 2.430", "Ge10–Ge6 2.449 → 2.430"], "columns": "atom | place at x = 0, in Å from the defect's middle | move to x = 1, in Å | moments at x = 0 and 1, in μB", "nearest_atoms": ["Mn1 | 0.00 0.00 0.00 | 0.00 0.00 0.00 | 4.17 4.25", "Ge1 | -1.43 1.43 -1.43 | -0.02 0.02 0.07 | -0.07 -0.02", "Ge2 | -1.43 -1.43 1.43 | -0.02 -0.02 -0.07 | -0.07 -0.02", "Ge3 | 1.43 1.43 1.43 | 0.02 0.02 -0.07 | -0.07 -0.02", "Ge4 | 1.43 -1.43 -1.43 | 0.02 -0.02 0.07 | -0.07 -0.02", "Ge5 | -2.83 2.84 -0.01 | -0.04 0.04 0.00 | -0.01 0.01", "Ge6 | 2.84 -2.83 -0.01 | 0.04 -0.04 0.00 | -0.01 0.01", "Ge7 | -2.83 -2.84 0.01 | -0.04 -0.04 0.00 | -0.01 0.01", "Ge8 | 2.84 2.84 0.01 | 0.04 0.04 0.00 | -0.01 0.01", "Ge9 | -4.26 4.26 -1.42 | -0.02 0.02 0.00 | -0.01 0.00", "Ge10 | 4.26 -4.26 -1.42 | 0.02 -0.02 0.00 | -0.01 0.00"]}, "curves_in_HSE06": {"columns": "x | Q in u½Å | the cell's energy in eV above its own minimum, of Mn_Ge(0) | of Mn_Ge(-1). Brackets mark a point that the curve leaves out, as one charge's electrons are changing their state there or before it, and a dash one that wasn't obtained.", "points": ["-7.67 | -15.89 | 2.589 | –", "-5.79 | -11.99 | 1.402 | –", "-4.16 | -8.63 | 0.668 | –", "-2.10 | -4.35 | 0.138 | (0.281)", "0.00 | 0.00 | 0.000 | 0.051", "0.25 | 0.52 | 0.002 | 0.029", "0.50 | 1.04 | 0.008 | 0.013", "0.75 | 1.55 | 0.019 | 0.003", "1.00 | 2.07 | 0.034 | 0.000", "2.64 | 5.46 | (0.274) | 0.146", "4.30 | 8.92 | (0.786) | 0.607", "5.99 | 12.40 | (1.603) | 1.405", "7.74 | 16.04 | – | 2.603"]}, "host_crystal": {"primitive_cell_Å": ["0.0000 2.8289 -2.8289", "-2.8285 -2.8288 0.0000", "0.0000 2.8289 2.8289"], "supercell_matrix": [[3, 6, 3], [3, 0, 3], [3, 0, -3]], "nearest_image_Å": 17, "means_over_directions_in_HSE06": {"optical_permittivity": 15.36, "static_permittivity": 15.4}, "masses_of_one_band_and_valley_in_HSE06": {"electron": {"density_of_states": 0.21, "harmonic_mean": 0.12}, "hole": {"density_of_states": 0.39, "harmonic_mean": 0.077}}}, "notes_on_the_results": {"notes_with_values_in_HSE06_unless_they_name_another_method": ["Mn_Ge(0) has opposed moments, and may be a broken-symmetry stand-in for its true spin state.", "In DD-r²SCAN part of the carrier's orbital lies far from the defect's middle, so its values may depend on the cell's size.", "In r²SCAN the carrier changes its orbital on the defect between the minima. The curves keep to one orbital, so barriers beyond that change are less sure.", "In r²SCAN the carrier's orbital reaches across much of the cell, so its values may depend on the cell's size."]}, "run_times": ["HSE06 relaxation and search for lower electronic states in our DFT code (216 atoms): 52 s on one H100.", "HSE06 relaxation and search for lower electronic states in our DFT code, 2 runs (216 atoms): 49 to 61 s each on one H200.", "HSE06 in our DFT code: both charges' relaxations, the points of both curves, and the searches for lower electronic states (216 atoms): 524 s on one H200.", "HSE06 relaxation of the perfect supercell, and band edges in the primitive cell, in our DFT code (216 atoms): 15 s on one H100.", "HSE06 electron–phonon couplings with the band edges in our DFT code (216 atoms): 328 s on one H200.", "DD-r²SCAN in our DFT code: both charges' relaxations, the points of both curves, and the searches for lower electronic states (216 atoms): 897 s on one H200.", "DD-r²SCAN relaxation of the perfect supercell, and band edges in the primitive cell, in our DFT code (216 atoms): 20 s on one H200.", "HISS in our DFT code: both charges' relaxations, the points of both curves, and the searches for lower electronic states (216 atoms): 747 s on one H200.", "HISS relaxation of the perfect supercell, and band edges in the primitive cell, in our DFT code (216 atoms): 36 s on one H200.", "r²SCAN in our DFT code: both charges' relaxations, the points of both curves, and the searches for lower electronic states (216 atoms): 4,559 s on 32 vCPUs (AMD EPYC).", "r²SCAN relaxation of the perfect supercell, and band edges in the primitive cell, in our DFT code (216 atoms): 67 s on 32 vCPUs (AMD EPYC)."]}